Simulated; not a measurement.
{"formula": "Be2SiO4", "space_group": "R-3", "property": "the electronic and static permittivities, Born charges and optical vibrations at Γ", "method": {"name": "the dielectric response, starting from the crystal as relaxed in r²SCAN", "program": "our DFT code", "run_in": "r²SCAN", "as_run": ["Our DFT code calculated the response to a field and the vibrations at Γ by perturbation theory in r²SCAN, for the relaxed crystal."], "by_quantity": ["birefringence: r²SCAN, of the electrons alone, at long wavelengths; in size", "refractive index: r²SCAN, of the electrons alone, at long wavelengths"], "in_general": "Perturbation theory gives the electronic permittivity and, except in most magnets, the Born charges. Where it can't take the ground state's functional, another stands in. Harmonic vibrations give the ions' part. Against measurements, r²SCAN's electronic permittivity was typically 5% off (HSE06's 2%), at worst 31% high or 66% low, and the top frequency 3%. Across 120 crystals, r²SCAN's static permittivity was typically 4% off below 20, and 21% above. Our DFT code gives the electrons' response and force constants. A repeat uses VASP. Our own scripts take slopes where runs give only forces or Berry phases, impose symmetry and sum rules, find the modes, and apply Gonze and Lee's formulas."}, "notes": ["Our DFT code calculated the response to a field and the vibrations at Γ by perturbation theory in r²SCAN, for the relaxed crystal."], "values": {"electronic_permittivity": 2.74, "static_permittivity": 5.9, "refractive_index": 1.656, "birefringence": 0.014, "lowest_optical_vibration_at_Γ_in_cm⁻¹": 162, "highest_vibration_at_Γ_without_the_longitudinal_shift_in_cm⁻¹": 1031, "highest_vibration_at_Γ_with_the_longitudinal_shift_in_cm⁻¹": 1122}, "structure": {"cell": {"a": 12.465, "c": 8.241}, "sites": [["Be", "18f", 0.0156, 0.21, 0.4156], ["Be", "18f", 0.0174, 0.2117, 0.0844], ["Si", "18f", 0.0159, 0.2115, 0.7499], ["O", "18f", 0, 0.6671, 0.5834], ["O", "18f", 0.0868, 0.2089, 0.5847], ["O", "18f", 0.0881, 0.2095, 0.2498], ["O", "18f", 0.0877, 0.2098, 0.9152]], "relaxed_in": "r²SCAN", "starting_structure": "a measured one from the Crystallography Open Database"}, "notes_on_the_results": {"notes": ["Electronic permittivity ε∞, with the ions held: 2.73 in the plane of a and b and 2.77 along c, with a mean of 2.74. Well below the gap and above the vibrations, the mean gives a refractive index of 1.656, and the birefringence is 0.014, with the higher index for a field along c.", "Born charges in e, as means over directions, with their range over an element's sites: Be +1.92 to +1.93, Si +3.21, O −1.77 to −1.76.", "Static permittivity, with the ions free and the cell held: 5.88 in the plane of a and b and 6.02 along c, with a mean of 5.93. Of the 3.19 that the ions add to the mean, 0.73 comes from the vibration at 693 cm⁻¹ (kinetic energy 52% Be and 47% O), 0.32 from that at 421 cm⁻¹ (79% O and 11% Si) and 0.31 from that at 728 cm⁻¹ (64% Be and 34% O). The lowest vibration that adds 0.1 or more is at 349 cm⁻¹ (94% O), and adds 0.15. The polar vibrations' mean frequency, weighted by what each adds and taken over inverse squares, is 618 cm⁻¹.", "Optical vibrations at Γ, without the longitudinal shift, run from 162 to 1031 cm⁻¹, and number 123. The lowest one's kinetic energy is 72% O and 19% Si, and the highest one's 59% O, 30% Si and 12% Be. With the field that a long polar wave brings, the highest frequency in any direction is 1122 cm⁻¹, and that vibration's kinetic energy is 51% O, 25% Si and 24% Be."]}, "run_times": {"this_calculation": ["Our DFT code, r²SCAN DFPT Γ-point phonons, permittivity and Born charges with their ground state (42 atoms, 3×3×3 k-mesh, further k-points of its own for the field's response): 47 s on 16 vCPUs (AMD EPYC)."]}}